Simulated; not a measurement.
{"formula": "NbCo2B", "space_group": "P2_1/c", "property": "vacancy", "of": {"defect": "B vacancy", "charge": 0}, "method": {"name": "r²SCAN supercell, relaxed in a fixed cell", "program": "dft", "known_error": "In 25 pure metals the vacancy's energy was 0.3 eV from the measured one on average and up to 1.1 eV off; no alloy or metallic compound was checked, and of magnetic compounds only two oxides, whose O vacancies were 0.3 and 0.9 eV too high."}, "notes": ["It is in an antiferromagnetic supercell of 96 atoms that repeats every 9.0 Å.", "In the compound the chemical potential of B is at most its element's, and wherever it is lower, the vacancy costs less by as much.", "The remaining notes are on the crystal's structure and ground state.", "r²SCAN puts the magnetic metals Cr, Fe and Co too low in energy beside many of their compounds, so one that has been made can seem unstable, most of all where that element is among its competing phases.", "r²SCAN can give a metal moments that are too large, or that the real one lacks, and can choose the wrong order."], "structure": {"cell": {"a": 4.594, "b": 6.401, "c": 6.249, "beta": 110.29}, "sites": [["Nb", "4e", 0.1176, 0.2332, 0.0288], ["Co", "4e", 0.2845, 0.5565, 0.8466], ["Co", "4e", 0.3052, 0.5556, 0.3008], ["B", "4e", 0.4481, 0.7236, 0.6136]], "relaxed_in": "r²SCAN", "starting_structure": "a calculated one from the Materials Cloud three-dimensional crystals database, as copied in the data set Massive Atomic Diversity"}, "values": {"formation_energy_with_its_atom_put_in_its_element_eV": 2.38, "the_same_with_no_atom_moved_eV": 2.48, "element_as": "α-rhombohedral B (space group R-3m)", "change_of_net_moment_muB": 0.2}, "ground_state": {"method": "r²SCAN", "program": "dft", "energy_above_hull_meV_per_atom": 47, "magnetic_order": "antiferromagnetic"}, "notes_on_the_results": {"notes": ["A magnetic order or a slight distortion makes its B atoms unlike, and this is the cheapest that was calculated.", "Relaxing moves the nearest atoms: 6 Co by between 0.08 Å inwards and 0.04 Å outwards; 3 Nb by 0.04 Å inwards.", "A learned potential (PET-OMat) gave DFT its first guesses, and found no other low minimum by pushing the atoms around this vacancy. Also relaxed: another B, 0.01 eV higher (its largest move is Co's 0.06 Å)."]}, "run_times": {"this_property": ["The learned potential PET-OMat, relaxations of a supercell with a vacancy (95 atoms, 2 defect positions): 47 s on 16 vCPUs (AMD EPYC).", "r²SCAN relaxation in a fixed cell, 3 runs (18 k-points, spin-polarised): from 3.6 min (96 atoms, 4 steps) to 5.8 min (95 atoms, 5 steps) on 16 vCPUs (AMD EPYC), summing to 15 min.", "r²SCAN single point, 4 runs (spin-polarised): from 21 s (32 atoms, 54 k-points) to 3.9 min (95 atoms, 18 k-points) on 16 vCPUs, summing to 11 min.", "r²SCAN single point, 2 runs (95 atoms, 160 k-points, spin-polarised): 8.4 to 12 min each on 32 vCPUs.", "Together these used 18 vCPU-hours.", "Its runs, timed or not, include those on the perfect crystal, but not any shared ones behind its element's energy."]}}